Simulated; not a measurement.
{"material": "TiN(001) on W₂B(101) (CuAl₂ structure)", "family": "metal films on borides", "design": {"metal": "TiN(001)", "substrate": "W2B(101)"}, "interface": "TiN(001) on W₂B(101) (CuAl₂ structure)", "metal_structure": "rock salt", "model": "A clean film on a clean face, at 0 K. It is strained to a common cell with at least six of its atoms to a layer, and never to a smaller one or a multiple of that, even where the two lattices match, so it usually meets the face at many different sites. The work of adhesion is the work to part them, or twice the metal's surface energy if that is less. The contact angle follows from it by the Young–Dupré equation.", "method": "r²SCAN+rVV10 with PAW at 450 eV, in the DFT code. The learned potential PET-MAD searched for the face's reconstruction and the film's placing, and DFT relaxed the lowest that it found, with the ceramic's lower half held and the film's outer layers rigid. There is no dipole correction. Each material's crystal and surface energy, and an insulator's band edges, were calculated once beforehand, and aren't among this design's timed runs.", "check_against_measurements": {"summary": "The work of adhesion was compared with published wetting, mostly read at second hand (Samsonov 1973, Passerone 2006 and 2007, and others). Nearly all is of liquid drops, whose works were divided by 0.78, the median ratio of the liquids' measured tensions to the calculated surface energies. On 18 pairs, changes were 1.21 J/m² off, against 1.36 for predicting none. All 18 were calculated to wet fully, though 13 were measured at over 90°, perhaps on oxidised faces. Each value is then twice the metal's surface energy, whatever the substrate. With one disputed pair, Cu on TiB₂, the method is no better than predicting no change. The height is unchecked. Those pairs are all on TiB₂, ZrB₂ and HfB₂, so the other borides are unchecked, as are films of Sb, Bi and compounds.", "properties": {"work of adhesion": {"bar": "missed, with an error in a change of 1.21 J/m² where at most 0.45 was allowed, and 55% of signs right where 80% were needed", "least_change_taken_as_resolved": "1.3 J/m²"}}}, "warnings": ["The film is perfectly ordered, and none of its elements is let gather at a face. Its contact angle is only formal."], "work_of_adhesion_J_per_m2": 2.81, "work_to_part_J_per_m2": 2.81, "work_to_part_before_sides_relax_J_per_m2": 4.02, "work_to_part_by_PET_MAD_J_per_m2": 1.81, "given_back_as_sides_relax_J_per_m2": {"film": 0.77, "ceramic": 0.44}, "contact_angle_degrees": 55, "metal_surface_energy_J_per_m2": 1.78, "ceramic_surface_energy_mean_of_both_faces_J_per_m2": 3.9, "first_layer_above_highest_ceramic_atom_angstrom": 2.09, "first_layer_to_nearest_ceramic_atom": {"N–W": {"least_angstrom": 2.15, "mean_angstrom": 2.65, "film_atoms": 9, "film_atoms_near_the_least": 5, "near_means_within_angstrom": 0.35}, "N–B": {"least_angstrom": 2.76, "mean_angstrom": 3.13, "film_atoms": 9, "film_atoms_near_the_least": 4, "near_means_within_angstrom": 0.35}, "Ti–W": {"least_angstrom": 2.57, "mean_angstrom": 2.76, "film_atoms": 9, "film_atoms_near_the_least": 7, "near_means_within_angstrom": 0.35}, "Ti–B": {"least_angstrom": 2.35, "mean_angstrom": 3.03, "film_atoms": 9, "film_atoms_near_the_least": 2, "near_means_within_angstrom": 0.35}}, "in_the_top_angstrom_of_a_cell_of_the_bare_face": "2 W and 1 B", "area_angstrom2": 81.1, "film_principal_strains": [0.0438, -0.0329], "angle_as_laid_between_film_shortest_in_plane_bond_and_face_shortest_repeat_degrees": 28.6, "k_mesh": [3, 3, 1], "crystals": ["W₂B is indexed in I4/mcm, with a = 5.551 Å, c = 4.748 Å, as DFT relaxed it. It started from the Crystallography Open Database's entry 1511333, which PET-MAD relaxed first."], "structure_relaxed_by_PET_MAD": {"cell_angstrom": [[9.174, 0.0, 0.0], [-2.458, 8.839, 0.0], [0.0, 0.0, 28.935]], "elements": ["W", "W", "W", "W", "B", "B", "B", "B", "W", "W", "W", "W", "W", "W", "W", "W", "B", "B", "B", "B", "W", "W", "W", "W", "W", "W", "W", "W", "B", "B", "B", "B", "W", "W", "W", "W", "W", "W", "W", "W", "B", "B", "B", "B", "W", "W", "W", "W", "W", "W", "W", "W", "B", "B", "B", "B", "W", "W", "W", "W", "W", "W", "W", "W", "B", "B", "B", "B", "W", "W", "W", "W", "Ti", "Ti", "Ti", "Ti", "Ti", "Ti", "Ti", "Ti", "Ti", "N", "N", "N", "N", "N", "N", "N", "N", "N", "Ti", "Ti", "Ti", "Ti", "Ti", "Ti", "Ti", "Ti", "Ti", "N", "N", "N", "N", "N", "N", "N", "N", "N", "Ti", "Ti", "Ti", "Ti", "Ti", "Ti", "Ti", "Ti", "Ti", "N", "N", "N", "N", "N", "N", "N", "N", "N", "Ti", "Ti", "Ti", "Ti", "Ti", "Ti", "Ti", "Ti", "Ti", "N", "N", "N", "N", "N", "N", "N", "N", "N"], "positions_angstrom": [[2.507, 3.834, 5.5], [1.278, 8.253, 5.5], [7.094, 3.834, 5.5], [5.865, 8.253, 5.5], [0.29, 3.282, 5.567], [-0.939, 7.701, 5.567], [4.877, 3.282, 5.567], [3.648, 7.701, 5.567], [1.369, 1.168, 5.92], [0.141, 5.588, 5.92], [5.957, 1.168, 5.92], [4.728, 5.588, 5.92], [3.676, 1.873, 7.037], [2.447, 6.293, 7.037], [8.263, 1.873, 7.037], [7.034, 6.293, 7.037], [-0.965, 4.243, 7.468], [-2.193, 8.662, 7.468], [3.623, 4.243, 7.468], [2.394, 8.662, 7.468], [1.34, 3.646, 7.722], [0.112, 8.066, 7.722], [5.928, 3.646, 7.722], [4.699, 8.066, 7.722], [1.353, 1.282, 8.917], [0.125, 5.702, 8.917], [5.941, 1.282, 8.917], [4.712, 5.702, 8.917], [3.645, 0.716, 9.205], [2.416, 5.136, 9.205], [8.232, 0.716, 9.205], [7.003, 5.136, 9.205], [3.569, 3.076, 9.494], [2.34, 7.495, 9.494], [8.156, 3.076, 9.494], [6.927, 7.495, 9.494], [1.271, 3.706, 10.736], [0.039, 8.107, 10.744], [5.857, 3.706, 10.766], [4.623, 8.099, 10.724], [2.416, 1.637, 11.041], [1.221, 6.026, 11.004], [7.028, 1.632, 10.985], [5.792, 6.03, 11.039], [0.137, 1.059, 11.305], [-1.079, 5.5, 11.326], [4.726, 1.078, 11.309], [3.507, 5.481, 11.331], [3.516, 3.13, 12.516], [2.244, 7.526, 12.506], [8.084, 3.156, 12.506], [6.844, 7.509, 12.523], [1.243, 2.566, 12.744], [-0.146, 6.958, 13.002], [5.781, 2.617, 12.882], [4.532, 6.968, 12.871], [2.394, 0.48, 13.141], [1.136, 4.959, 13.208], [6.914, 0.522, 13.057], [5.788, 4.952, 13.254], [0.074, 1.108, 14.177], [-1.192, 5.573, 14.727], [4.67, 1.166, 14.326], [3.441, 5.457, 14.381], [0.007, 3.49, 14.53], [-1.163, 7.827, 14.476], [4.665, 3.402, 14.504], [3.393, 7.827, 14.471], [2.178, 2.782, 14.901], [1.182, 7.436, 14.872], [7.016, 2.641, 14.947], [5.56, 7.645, 14.934], [9.702, 9.748, 17.016], [9.374, 6.789, 17.212], [6.881, 12.735, 16.872], [6.589, 9.67, 16.896], [6.497, 6.774, 17.193], [3.589, 12.716, 17.118], [3.493, 9.744, 16.992], [12.499, 6.793, 16.945], [9.913, 12.779, 17.122], [11.01, 8.191, 16.997], [10.846, 5.326, 17.214], [8.325, 11.266, 16.985], [8.022, 8.3, 17.254], [7.866, 5.348, 16.937], [5.104, 11.227, 16.995], [5.011, 8.236, 16.979], [4.754, 5.337, 17.12], [11.285, 11.23, 17.267], [11.279, 11.2, 19.247], [11.091, 8.273, 19.182], [10.872, 5.32, 19.228], [8.213, 11.223, 19.147], [8.002, 8.299, 19.254], [7.83, 5.297, 19.208], [5.16, 11.205, 19.106], [4.971, 8.285, 19.178], [4.753, 5.342, 19.223], [9.658, 9.751, 19.166], [9.45, 6.804, 19.244], [6.788, 12.674, 19.125], [6.584, 9.767, 19.152], [6.391, 6.799, 19.232], [3.749, 12.686, 19.195], [3.543, 9.733, 19.15], [12.512, 6.81, 19.16], [9.844, 12.691, 19.225], [9.65, 9.746, 21.322], [9.45, 6.8, 21.322], [6.792, 12.693, 21.322], [6.592, 9.746, 21.322], [6.392, 6.8, 21.322], [3.734, 12.693, 21.322], [3.534, 9.746, 21.322], [12.508, 6.8, 21.322], [9.85, 12.693, 21.322], [11.079, 8.273, 21.322], [10.879, 5.327, 21.322], [8.221, 11.219, 21.322], [8.021, 8.273, 21.322], [7.821, 5.327, 21.322], [5.163, 11.219, 21.322], [4.963, 8.273, 21.322], [4.763, 5.327, 21.322], [11.279, 11.219, 21.322], [11.279, 11.219, 23.435], [11.079, 8.273, 23.435], [10.879, 5.327, 23.435], [8.221, 11.219, 23.435], [8.021, 8.273, 23.435], [7.821, 5.327, 23.435], [5.163, 11.219, 23.435], [4.963, 8.273, 23.435], [4.763, 5.327, 23.435], [9.65, 9.746, 23.435], [9.45, 6.8, 23.435], [6.792, 12.693, 23.435], [6.592, 9.746, 23.435], [6.392, 6.8, 23.435], [3.734, 12.693, 23.435], [3.534, 9.746, 23.435], [12.508, 6.8, 23.435], [9.85, 12.693, 23.435]]}, "structure_relaxed_by_DFT": {"cell_angstrom": [[9.174, 0.0, 0.0], [-2.458, 8.839, 0.0], [0.0, 0.0, 28.935]], "elements": ["W", "W", "W", "W", "B", "B", "B", "B", "W", "W", "W", "W", "W", "W", "W", "W", "B", "B", "B", "B", "W", "W", "W", "W", "W", "W", "W", "W", "B", "B", "B", "B", "W", "W", "W", "W", "W", "W", "W", "W", "B", "B", "B", "B", "W", "W", "W", "W", "W", "W", "W", "W", "B", "B", "B", "B", "W", "W", "W", "W", "W", "W", "W", "W", "B", "B", "B", "B", "W", "W", "W", "W", "Ti", "Ti", "Ti", "Ti", "Ti", "Ti", "Ti", "Ti", "Ti", "N", "N", "N", "N", "N", "N", "N", "N", "N", "Ti", "Ti", "Ti", "Ti", "Ti", "Ti", "Ti", "Ti", "Ti", "N", "N", "N", "N", "N", "N", "N", "N", "N", "Ti", "Ti", "Ti", "Ti", "Ti", "Ti", "Ti", "Ti", "Ti", "N", "N", "N", "N", "N", "N", "N", "N", "N", "Ti", "Ti", "Ti", "Ti", "Ti", "Ti", "Ti", "Ti", "Ti", "N", "N", "N", "N", "N", "N", "N", "N", "N"], "positions_angstrom": [[2.507, 3.834, 5.5], [1.278, 8.253, 5.5], [7.094, 3.834, 5.5], [5.865, 8.253, 5.5], [0.29, 3.282, 5.567], [-0.939, 7.701, 5.567], [4.877, 3.282, 5.567], [3.648, 7.701, 5.567], [1.369, 1.168, 5.92], [0.141, 5.588, 5.92], [5.957, 1.168, 5.92], [4.728, 5.588, 5.92], [3.676, 1.873, 7.037], [2.447, 6.293, 7.037], [8.263, 1.873, 7.037], [7.034, 6.293, 7.037], [-0.965, 4.243, 7.468], [-2.193, 8.662, 7.468], [3.623, 4.243, 7.468], [2.394, 8.662, 7.468], [1.34, 3.646, 7.722], [0.112, 8.066, 7.722], [5.928, 3.646, 7.722], [4.699, 8.066, 7.722], [1.353, 1.282, 8.917], [0.125, 5.702, 8.917], [5.941, 1.282, 8.917], [4.712, 5.702, 8.917], [3.645, 0.716, 9.205], [2.416, 5.136, 9.205], [8.232, 0.716, 9.205], [7.003, 5.136, 9.205], [3.569, 3.076, 9.494], [2.34, 7.495, 9.494], [8.156, 3.076, 9.494], [6.927, 7.495, 9.494], [1.269, 3.722, 10.742], [0.038, 8.116, 10.748], [5.854, 3.712, 10.768], [4.633, 8.098, 10.732], [2.419, 1.638, 11.026], [1.231, 6.032, 10.974], [7.032, 1.629, 10.954], [5.815, 6.021, 11.003], [0.134, 1.082, 11.306], [-1.075, 5.528, 11.328], [4.72, 1.096, 11.3], [3.509, 5.517, 11.324], [3.5, 3.143, 12.491], [2.219, 7.542, 12.483], [8.062, 3.165, 12.481], [6.82, 7.52, 12.51], [1.222, 2.603, 12.762], [-0.143, 6.983, 13.007], [5.755, 2.632, 12.887], [4.491, 7.031, 12.918], [2.383, 0.508, 13.138], [1.118, 4.987, 13.173], [6.925, 0.57, 13.043], [5.769, 4.962, 13.219], [0.057, 1.125, 14.179], [-1.204, 5.559, 14.68], [4.644, 1.166, 14.317], [3.425, 5.473, 14.344], [-0.0, 3.489, 14.469], [-1.167, 7.835, 14.481], [4.621, 3.424, 14.527], [3.404, 7.848, 14.408], [2.189, 2.836, 14.852], [1.21, 7.491, 14.889], [6.996, 2.679, 14.896], [5.558, 7.644, 14.912], [9.698, 9.732, 16.91], [9.348, 6.746, 17.141], [6.863, 12.684, 16.783], [6.56, 9.63, 16.892], [6.467, 6.733, 17.136], [3.655, 12.727, 17.044], [3.478, 9.709, 16.898], [12.534, 6.796, 16.851], [9.955, 12.785, 17.059], [11.005, 8.148, 16.977], [10.822, 5.289, 17.162], [8.357, 11.272, 16.926], [8.028, 8.277, 17.204], [7.853, 5.32, 16.895], [5.108, 11.198, 16.948], [5.01, 8.224, 16.94], [4.779, 5.329, 17.105], [11.29, 11.228, 17.206], [11.28, 11.163, 19.153], [11.08, 8.234, 19.074], [10.89, 5.314, 19.129], [8.232, 11.227, 19.027], [8.031, 8.31, 19.182], [7.84, 5.275, 19.141], [5.164, 11.189, 19.028], [4.963, 8.25, 19.078], [4.737, 5.325, 19.168], [9.66, 9.736, 19.09], [9.454, 6.787, 19.177], [6.787, 12.659, 19.06], [6.59, 9.75, 19.09], [6.392, 6.779, 19.174], [3.748, 12.672, 19.129], [3.536, 9.709, 19.08], [12.51, 6.789, 19.101], [9.853, 12.677, 19.155], [9.654, 9.73, 21.255], [9.454, 6.784, 21.255], [6.796, 12.676, 21.255], [6.596, 9.73, 21.255], [6.396, 6.784, 21.255], [3.738, 12.676, 21.255], [3.538, 9.73, 21.255], [12.512, 6.784, 21.255], [9.854, 12.676, 21.255], [11.083, 8.257, 21.255], [10.883, 5.31, 21.255], [8.225, 11.203, 21.255], [8.025, 8.257, 21.255], [7.824, 5.31, 21.255], [5.167, 11.203, 21.255], [4.966, 8.257, 21.255], [4.766, 5.31, 21.255], [11.283, 11.203, 21.255], [11.283, 11.203, 23.368], [11.083, 8.257, 23.368], [10.883, 5.31, 23.368], [8.225, 11.203, 23.368], [8.025, 8.257, 23.368], [7.824, 5.31, 23.368], [5.167, 11.203, 23.368], [4.966, 8.257, 23.368], [4.766, 5.31, 23.368], [9.654, 9.73, 23.368], [9.454, 6.784, 23.368], [6.796, 12.676, 23.368], [6.596, 9.73, 23.368], [6.396, 6.784, 23.368], [3.738, 12.676, 23.368], [3.538, 9.73, 23.368], [12.512, 6.784, 23.368], [9.854, 12.676, 23.368]]}, "run_times": ["search of a film's placings with PET-MAD (144 atoms): 122 s on 16 vCPUs (AMD EPYC).", "r²SCAN+rVV10 relaxation of a slab, 5 runs (72 to 144 atoms): 55 to 464 s each on 16 vCPUs (AMD EPYC, Intel Xeon)."]}